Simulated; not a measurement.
{"formula": "Ti8VGa2", "space_group": "Immm", "property": "orbital make-up of the electronic states", "method": {"name": "r²SCAN, with Löwdin's projections of the states", "program": "our DFT code", "known_error": "In our tests on 61 crystals, our DFT code and VASP agreed within 0.05 eV on a centre and 1 point on a share nine times in ten, but another choice of orbitals often changes a share by 10 to 60% of itself, and typically moves a centre by 0.1 eV, or by 0.3 for an early metal's d and 0.7 for a metal's p."}, "notes": ["Our DFT code projects the states on free atoms' orbitals, made orthogonal by Löwdin's method, and our own script averages over energy, so counts and shares are approximate.", "A shell's centre is the mean energy of the middle 80% of its filled states, over all its element's atoms, and its marks are the means around their 10% and 90% points. Its count includes its share of the bonds, so a formally empty shell has one too.", "Energies are from the Fermi level, and states are counted down to −17 eV. A shell may have gaps between its marks, so its centre is a mean and needn't be a level. Weight in a distant band can pull a mark far out, and the centre too.", "Densities of states are of both spins, and are converged to about 5%, except beside narrow peaks and in dips. Those at the Fermi level are averaged over about 0.1 eV, so beside a steep edge they take in its tail.", "The rest of the states lies in shells that aren't named, such as most elements' outer s, or in no orbital, as between the atoms. Most metals' empty p shells aren't projected on, so their neighbours' counts and shares take in part of that weight.", "The remaining notes are on the crystal's structure and ground state.", "r²SCAN can give a metal moments that are too large, or that the real one lacks, and can choose the wrong order."], "caution": "The crystal's structure or ground state is in some doubt; see the notes after the results.", "values": {"filled_shells": {"Ti 3d": {"electrons_per_atom": 2.9, "centre_eV": -1.28, "lower_mark_eV": -2.9, "upper_mark_eV": -0.3}, "V 3d": {"electrons_per_atom": 4.0, "centre_eV": -1.55, "lower_mark_eV": -2.4, "upper_mark_eV": -0.6}, "Ga 4s": {"electrons_per_atom": 1.2, "centre_eV": -6.8, "lower_mark_eV": -7.8, "upper_mark_eV": -3.9}, "Ga 4p": {"electrons_per_atom": 2.8, "centre_eV": -2.41, "lower_mark_eV": -4.1, "upper_mark_eV": -0.8}}, "states_at_the_fermi_level_per_eV_per_atom": 0.94, "mean_states_per_eV_per_atom_in_ranges_from_the_fermi_level": {"−1.5 to 0 eV": 1.16, "−0.3 to 0 eV": 0.89, "0 to 0.3 eV": 0.81, "0 to 1.5 eV": 0.99}, "shares_at_the_fermi_level_percent": {"Ti 3d": 84, "V 3d": 4, "Ga 4p": 3, "the rest": 8}, "states_at_the_fermi_level_per_eV_per_atom_of_its_element": {"Ti 3d": 1.09, "V 3d": 0.4, "Ga 4s": 0.02, "Ga 4p": 0.17}}, "structure": {"cell": {"a": 4.617, "b": 6.168, "c": 12.779}, "sites": [["Ti", "4g", 0, 0.2707, 0], ["Ti", "4i", 0, 0, 0.1697], ["Ti", "8l", 0, 0.2179, 0.3657], ["V", "2b", 0, 0.5, 0.5], ["Ga", "4j", 0.5, 0, 0.3091]], "relaxed_in": "r²SCAN", "starting_structure": "a calculated one from the Alexandria database"}, "ground_state": {"method": "r²SCAN", "program": "our DFT code", "energy_above_hull_meV_per_atom": 74, "magnetic_order": "antiferromagnetic", "kind_of_order_is_decided_in_this_method": false}, "notes_on_the_results": {"notes": ["Within 1.5 eV of the Fermi level the density of states, per eV and atom and averaged over about 0.1 eV, is highest (1.52) at −0.80 eV. It stays above half of that from −2.48 to +0.18 eV, which reaches beyond those 1.5 eV. Within 1.5 eV of the Fermi level it is lowest (0.72) at +0.25 eV.", "The remaining notes are on the crystal's structure and ground state.", "The magnetic order is undecided, since the lowest states are too close to rank with confidence."]}, "run_times": {"this_property": ["Our DFT code, r²SCAN single point with density of states (22 atoms, 144 k-points, 924-point k-mesh for the density of states, spin-polarised): 3.0 min on 16 vCPUs (AMD EPYC)."]}}